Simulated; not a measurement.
{"formula": "In2TiO3", "space_group": "Pnma", "property": "Bader charges", "method": {"name": "r²SCAN+U (U = 1.4 eV on Ti), with Bader's analysis of the density", "program": "our DFT code", "known_error": "In our tests on over 100 crystals, our DFT code's and VASP's mean charges of an element differed by 0.01 e in the median, and by about 0.3 e at most, in perchlorates, where our DFT code's match a calculation with all the electrons."}, "notes": ["Sites are numbered by element in the order of the structure's list, and are given only where an element's atoms differ by 0.05 e or more.", "A Bader charge is not an oxidation state: in a salt it's usually smaller, and in an alloy it also counts how the atoms share the space.", "Our own script averages the atoms' charges, and gives any maximum of the density on a bond between two like atoms of a non-metal or metalloid to those atoms.", "The remaining notes are on the crystal's structure and ground state.", "In our tests on oxides, the gap in r²SCAN with a U missed measured ones by 0.5 eV on average, and was about as often too wide as too narrow."], "caution": "The crystal's structure or ground state is in some doubt; see the notes after the results.", "values": {"mean_charges_e": {"In": 0.76, "Ti": 2.3, "O": -1.27}, "charges_of_unlike_sites_e": {"O1": -1.3, "O2": -1.23, "O3": -1.28}, "mean_basin_volumes_Å3": {"In": 27.5, "Ti": 7.6, "O": 14.9}}, "structure": {"cell": {"a": 12.194, "b": 3.67, "c": 9.59}, "sites": [["In", "4c", 0.1005, 0.25, 0.1274], ["In", "4c", 0.1526, 0.25, 0.7513], ["Ti", "4c", 0.4021, 0.25, 0.9507], ["O", "4c", 0.0489, 0.25, 0.4404], ["O", "4c", 0.3011, 0.25, 0.0852], ["O", "4c", 0.334, 0.25, 0.778]], "relaxed_in": "r²SCAN+U (U = 1.4 eV on Ti)", "starting_structure": "a guess, made by putting other elements into another crystal's structure, and relaxing or resizing it with learned potentials"}, "ground_state": {"method": "r²SCAN+U", "program": "our DFT code", "energy_above_hull_meV_per_atom": 119, "magnetic_order": "none"}, "notes_on_the_results": {"notes": ["The remaining notes are on the crystal's structure and ground state.", "The crystal's relaxation moved far from the starting structure."]}, "run_times": {"this_property": ["Our DFT code, r²SCAN+U single point with Bader charges (24 atoms, 80 k-points): 60 s on 4 vCPUs (AMD EPYC)."]}}